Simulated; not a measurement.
{"formula": "CePu3I8", "space_group": "C2/m", "property": "Bader charges", "method": {"name": "r²SCAN+rVV10, with Bader's analysis of the density", "program": "our DFT code", "known_error": "In our tests on over 100 crystals, our DFT code's and VASP's mean charges of an element differed by 0.01 e in the median, and by about 0.3 e at most, in perchlorates, where our DFT code's match a calculation with all the electrons."}, "notes": ["A Bader charge is not an oxidation state: in a salt it's usually smaller, and in an alloy it also counts how the atoms share the space.", "Our own script averages the atoms' charges, and gives any maximum of the density on a bond between two like atoms of a non-metal or metalloid to those atoms.", "Electrons between the atoms, as in an electride, count as an atom's unless the density has a maximum there.", "The values leave out spin–orbit coupling.", "The remaining notes are on the crystal's structure and ground state.", "r²SCAN leaves the 4f electron of trivalent Ce at the Fermi level, which can make an insulator a metal. A partly filled 4f shell has several states in r²SCAN, and a calculation can end in one that is up to 0.1 eV per atom above the lowest.", "A partly filled 5f shell has several states in r²SCAN, and a calculation can end in one that is up to 0.1 eV per atom above the lowest, with another gap and another ranking of the magnetic orders. In our tests, r²SCAN's volumes for metals with moments on plutonium ran from 6% too small to 10% too large.", "The ground state's moments on plutonium are the spins alone, without the orbital moments that spin–orbit coupling brings. The real moments on plutonium, and their order, may be quite different, and in many such metals they vanish.", "Spin–orbit coupling, which is left out, splits the 5f bands of plutonium, and DFT can miss strong correlation in them, so the real states at the Fermi level may be quite different.", "Without a U, r²SCAN+rVV10 can turn an insulating oxide or halide with moments into a metal.", "r²SCAN+rVV10 can give a metal moments that are too large, or that the real one lacks, and can choose the wrong order."], "caution": "The crystal's structure or ground state is in some doubt; see the notes after the results.", "structure": {"cell": {"a": 15.268, "b": 8.841, "c": 8.858, "beta": 125}, "sites": [["Ce", "2a", 0, 0, 0], ["Pu", "2b", 0, 0.5, 0], ["Pu", "4e", 0.25, 0.25, 0], ["I", "4i", 0.2581, 0, 0.2676], ["I", "4i", 0.245, 0, 0.7351], ["I", "8j", -0.005, 0.2529, 0.7327]], "relaxed_in": "r²SCAN+rVV10", "starting_structure": "a calculated one from the Alexandria database"}, "values": {"mean_charges_e": {"Ce": 1.54, "Pu": 1.4, "I": -0.72}, "mean_basin_volumes_Å3": {"Ce": 24.6, "Pu": 25.0, "I": 48.3}}, "ground_state": {"method": "r²SCAN+rVV10", "program": "our DFT code", "energy_above_hull_meV_per_atom": 58, "magnetic_order": "ferrimagnetic", "kind_of_order_is_decided_in_this_method": false}, "notes_on_the_results": {"notes": ["The remaining notes are on the crystal's structure and ground state.", "The crystal's structure is within 0.1 Å of space group R-3m.", "One structure of this formula that might lie lower, CePu₃I₈ (from Alexandria, space group C2/m, with 12 atoms in its primitive cell), went uncalculated, so the energy above the hull may be too low.", "The magnetic order is undecided, since the runs disagree on how the lowest states rank.", "An earlier run with moments ended about 23 meV per atom below the ground state that is given, in a state of the electrons that the final runs didn't find again. So the crystal's energy is probably too high by about that, and the differences between its magnetic orders are in doubt."]}, "run_times": {"this_property": ["Our DFT code, r²SCAN+rVV10 single point with Bader charges (12 atoms, 192 k-points, spin-polarised): 1.7 h on 16 vCPUs (Intel Xeon)."]}}